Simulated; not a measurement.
{"formula": "Ba4ZnTiTa2O12", "space_group": "P4/mmm", "property": "infrared spectrum", "method": {"name": "r²SCAN, from the harmonic vibrations at Γ and the Born charges", "program": "dft", "known_error": "In our tests of r²SCAN on 200 measured infrared and Raman lines of 41 crystals, half of the frequencies were within 1.6% and nine in ten within 7%, soft ones worst, but no intensity was compared with a measurement."}, "notes": ["Only a few kinds of bond are examined in naming a mode's motion, so it may also stretch others.", "The lines are at their harmonic, transverse frequencies, and a negative one is imaginary. Stability away from Γ wasn't calculated. Intensities are areas, averaged over directions and for a mole of the formula as it's written. A relative one has the largest as 100, and is null where symmetry forbids the line. Brackets give the direction of the field that is absorbed. Only the main shares of the kinetic energy are given.", "The values leave out spin–orbit coupling.", "The remaining notes are on the crystal's structure and ground state.", "The gap in r²SCAN is typically 20 to 30% too narrow, by our tests."], "caution": "Some of these results are doubtful; see the notes after them.", "structure": {"cell": {"a": 5.744, "c": 8.15}, "sites": [["Ba", "4i", 0, 0.5, 0.2412], ["Zn", "1a", 0, 0, 0], ["Ti", "1d", 0.5, 0.5, 0.5], ["Ta", "1b", 0, 0, 0.5], ["Ta", "1c", 0.5, 0.5, 0], ["O", "2g", 0, 0, 0.2627], ["O", "2h", 0.5, 0.5, 0.2555], ["O", "4j", 0.2591, 0.2591, 0], ["O", "4k", 0.2522, 0.2522, 0.5]], "relaxed_in": "r²SCAN", "starting_structure": "a calculated one from the Materials Project"}, "values": {"infrared_active_lines": 19, "strongest_line_cm-1": null, "as_calculated_for_the_unstable_structure": {"strongest_line_cm-1": null, "its_intensity_km_per_mol": null, "total_intensity_km_per_mol": 28509, "highest_polar_longitudinal_frequency_cm-1": 699, "lines": [{"frequency_cm-1": -161, "symmetry": "Eu (⊥ c)", "relative_intensity": 100, "raman_active": false, "kinetic_energy": "O 52%, Ti 25%, Ta 22%", "motion": "stretches Ti–O and Ta–O"}, {"frequency_cm-1": -130, "symmetry": "A2u (∥ c)", "relative_intensity": 43, "raman_active": false, "kinetic_energy": "O 40%, Ta 40%, Ti 19%"}, {"frequency_cm-1": 93, "symmetry": "Eu (⊥ c)", "relative_intensity": 0, "raman_active": false, "kinetic_energy": "Ba 71%, Ta 25%"}, {"frequency_cm-1": 99, "symmetry": "B2u", "relative_intensity": null, "raman_active": false, "kinetic_energy": "Ba 100%"}, {"frequency_cm-1": 99, "symmetry": "Eg", "relative_intensity": null, "raman_active": true, "kinetic_energy": "Ba 100%"}, {"frequency_cm-1": 124, "symmetry": "B1g", "relative_intensity": null, "raman_active": true, "kinetic_energy": "Ba 100%"}, {"frequency_cm-1": 126, "symmetry": "Eg", "relative_intensity": null, "raman_active": true, "kinetic_energy": "Ba 100%"}, {"frequency_cm-1": 133, "symmetry": "Eu (⊥ c)", "relative_intensity": 15, "raman_active": false, "kinetic_energy": "Ba 33%, O 30%, Ta 29%"}, {"frequency_cm-1": 137, "symmetry": "A2u (∥ c)", "relative_intensity": 1, "raman_active": false, "kinetic_energy": "Ba 52%, Ta 25%"}, {"frequency_cm-1": 144, "symmetry": "Eu (⊥ c)", "relative_intensity": 0, "raman_active": false, "kinetic_energy": "Zn 37%, Ba 33%, Ta 22%"}, {"frequency_cm-1": 147, "symmetry": "Eg", "relative_intensity": null, "raman_active": true, "kinetic_energy": "O 100%"}, {"frequency_cm-1": 149, "symmetry": "A2g", "relative_intensity": null, "raman_active": false, "kinetic_energy": "O 100%"}, {"frequency_cm-1": 150, "symmetry": "A1g", "relative_intensity": null, "raman_active": true, "kinetic_energy": "Ba 99%"}, {"frequency_cm-1": 154, "symmetry": "A2u (∥ c)", "relative_intensity": 13, "raman_active": false, "kinetic_energy": "Zn 72%, O 19%"}, {"frequency_cm-1": 172, "symmetry": "A2g", "relative_intensity": null, "raman_active": false, "kinetic_energy": "O 100%"}, {"frequency_cm-1": 187, "symmetry": "A2u (∥ c)", "relative_intensity": 8, "raman_active": false, "kinetic_energy": "Ta 59%, O 32%"}, {"frequency_cm-1": 197, "symmetry": "Eu (⊥ c)", "relative_intensity": 5, "raman_active": false, "kinetic_energy": "Zn 49%, O 22%, Ta 17%"}, {"frequency_cm-1": 243, "symmetry": "B1u", "relative_intensity": null, "raman_active": false, "kinetic_energy": "O 100%"}, {"frequency_cm-1": 247, "symmetry": "Eu (⊥ c)", "relative_intensity": 0, "raman_active": false, "kinetic_energy": "O 87%"}, {"frequency_cm-1": 275, "symmetry": "Eu (⊥ c)", "relative_intensity": 3, "raman_active": false, "kinetic_energy": "O 87%"}, {"frequency_cm-1": 292, "symmetry": "A2u (∥ c)", "relative_intensity": 0, "raman_active": false, "kinetic_energy": "Ti 49%, Ta 25%, O 24%"}, {"frequency_cm-1": 292, "symmetry": "Eg", "relative_intensity": null, "raman_active": true, "kinetic_energy": "O 100%"}, {"frequency_cm-1": 300, "symmetry": "Eu (⊥ c)", "relative_intensity": 7, "raman_active": false, "kinetic_energy": "O 44%, Ta 29%, Ti 25%"}, {"frequency_cm-1": 319, "symmetry": "B1u", "relative_intensity": null, "raman_active": false, "kinetic_energy": "O 100%"}, {"frequency_cm-1": 350, "symmetry": "Eg", "relative_intensity": null, "raman_active": true, "kinetic_energy": "O 100%"}, {"frequency_cm-1": 372, "symmetry": "Eu (⊥ c)", "relative_intensity": 6, "raman_active": false, "kinetic_energy": "O 65%, Ti 20%"}, {"frequency_cm-1": 418, "symmetry": "B1g", "relative_intensity": null, "raman_active": true, "kinetic_energy": "O 100%"}, {"frequency_cm-1": 422, "symmetry": "Eg", "relative_intensity": null, "raman_active": true, "kinetic_energy": "O 100%"}, {"frequency_cm-1": 431, "symmetry": "B2g", "relative_intensity": null, "raman_active": true, "kinetic_energy": "O 100%", "motion": "stretches Ta–O and Ti–O"}, {"frequency_cm-1": 432, "symmetry": "A2u (∥ c)", "relative_intensity": 0, "raman_active": false, "kinetic_energy": "O 95%"}, {"frequency_cm-1": 462, "symmetry": "B1g", "relative_intensity": null, "raman_active": true, "kinetic_energy": "O 100%"}, {"frequency_cm-1": 470, "symmetry": "Eu (⊥ c)", "relative_intensity": 3, "raman_active": false, "kinetic_energy": "O 91%", "motion": "stretches Ta–O"}, {"frequency_cm-1": 473, "symmetry": "A2u (∥ c)", "relative_intensity": 0, "raman_active": false, "kinetic_energy": "O 76%, Ti 20%"}, {"frequency_cm-1": 507, "symmetry": "A1g", "relative_intensity": null, "raman_active": true, "kinetic_energy": "O 100%", "motion": "stretches Ta–O"}, {"frequency_cm-1": 566, "symmetry": "B2g", "relative_intensity": null, "raman_active": true, "kinetic_energy": "O 100%", "motion": "stretches Ta–O"}, {"frequency_cm-1": 571, "symmetry": "Eu (⊥ c)", "relative_intensity": 19, "raman_active": false, "kinetic_energy": "O 95%", "motion": "stretches Ta–O"}, {"frequency_cm-1": 592, "symmetry": "A2u (∥ c)", "relative_intensity": 11, "raman_active": false, "kinetic_energy": "O 90%", "motion": "stretches Ta–O"}, {"frequency_cm-1": 711, "symmetry": "A1g", "relative_intensity": null, "raman_active": true, "kinetic_energy": "O 100%", "motion": "stretches Ta–O"}, {"frequency_cm-1": 773, "symmetry": "A1g", "relative_intensity": null, "raman_active": true, "kinetic_energy": "O 100%", "motion": "stretches Ta–O"}, {"frequency_cm-1": 805, "symmetry": "A1g", "relative_intensity": null, "raman_active": true, "kinetic_energy": "O 100%", "motion": "stretches Ta–O"}]}}, "ground_state": {"method": "r²SCAN", "program": "dft", "energy_above_hull_meV_per_atom": 18, "magnetic_order": "none"}, "notes_on_the_results": {"notes": ["By symmetry, the optical modes are 5A1g + 3B1g + 2B2g + 6Eg, seen in Raman spectra alone; 8A2u + 11Eu, seen in infrared spectra alone; and 2A2g + 2B1u + B2u, seen in neither.", "The mode at 161i cm⁻¹ would give the strongest line if its frequency were real. No line or strength counts as a value, since the structure is unstable.", "The Born charges, as means over directions and each element's atoms, are 2.78 for Ba, 2.95 for Zn, 6.87 for Ti, 7.07 for Ta and −2.92 for O. A line's dipole needn't follow from the mean Born charges, since their principal values run from −5.67 to −1.71 for O.", "An imaginary frequency means that in r²SCAN the crystal would distort along that vibration. Moving the atoms along the vibration at 161i cm⁻¹ would lower the space group to Amm2 or Pmm2, or further, depending on how its components are combined.", "The remaining notes are on the crystal's structure and ground state.", "Another structure of this formula, one from the Materials Project in space group I4_1/amd, lies 10 meV per atom below the crystal."]}, "run_times": {"this_property": ["r²SCAN DFPT Γ-point phonons, permittivity and Born charges with their ground state (20 atoms, 64 k-points, further k-points of its own for the field's response): 3.1 min on 4 vCPUs (Intel Xeon 6975P-C)."]}}